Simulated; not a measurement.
{"material": "amorphous Be₀.₉Ti₀.₁O₁.₁ on Ge", "family": "amorphous insulators on silicon, germanium and other cubic channels", "design": {"channel": "Ge", "host": "Be", "guest": "Ti", "share": 0.1, "nitrogen": 0}, "what": "one periodic stack of amorphous Be₀.₉Ti₀.₁O₁.₁ and Ge(001), with two interfaces", "formula": "Be75Ti8Ge88O107", "method": "A stack is periodic, with two abrupt interfaces on Ge(001), and has no native oxide, interlayer, hydrogen or fixed charge. The insulator has just enough extra anions to take the electrons of the faces' cut bonds. The insulator was melted and quenched between the faces by the learned potential PET-MAD, with every mass set to 25 u, under restraints that keep the channel whole, its back bonds free of anions, the anions apart and the film unpolarised. Then r²SCAN relaxed it for up to about eight steps at one k-point, with the channel's inner planes held, and lined up the two sides by the potentials at their atoms. The insulator's edges are medians over 6 cells of the glass alone, which PET-MAD quenched and r²SCAN relaxed. They are from PBE0 with 1/ε∞ of exact exchange, in one snapshot of PET-MAD's zero-point and 300 K vibrations. The channel's edges are HSE06's at r²SCAN's lattice, with the valence edge raised as spin–orbit coupling raises r²SCAN's. The code is our DFT code, but for the channel's lattice and spin–orbit shift and the glass's ε∞, which are VASP's.", "check_against_measurements": {"summary": "This method failed its check, against internal photoemission from one group on 12 channels and photoemission from seven groups on silicon. Between channels, a change in the insulator's conduction edge over the channel's valence edge was 0.68 eV off (root mean square), where 0.5 was allowed and predicting no change gives 0.70. A change of insulator was 0.69 eV off for electrons, against 0.64, and 0.87 for holes, against 0.92. Without silica, both were about twice as far off as predicting no change. Against internal photoemission, the conduction edges of insulators other than silica lay 0.5 eV too low on silicon, on average, and 0.5 eV too high on germanium. Barriers for holes were 0.7 eV too high on average, and Al₂O₃'s and HfO₂'s on silicon 0.9 to 2.3 eV too high. Nine of the alloy channels weren't compared, SiGe among them. The channel's gap, which the barrier for electrons subtracts, is unchecked, as are the density, the permittivity and the bonds.", "properties": {}}, "caveats": ["The potential feels no long-range field, and it sets where the ions near the interface end up, and so the interface's dipole. Melting eight pairs again in r²SCAN moved their mean barriers by up to 0.7 eV, and the standard errors leave that out.", "A stack has a gap if r²SCAN gives it over 0.3 eV at its one k-point. The others are averaged in, and the mean is unsound if they are the majority.", "By our own rule, a cell is partly crystallised if its cations' strongest Bragg peak is over half a perfect crystal's. Glassy ones have 0.15 to 0.4 of it, and some lie between.", "The hybrid's gaps of these glasses can miss those of real films by about 2 eV either way. Silica's is 9.9 eV against a measured 8.9 (Afanas'ev and Stesmans, 2000)."], "this_stack": {"electron_barrier_ev": 3.188, "hole_barrier_ev": 2.871, "r2scan_gap_at_one_k_point_ev": 0.725}, "mean_of_all_stacks": {"electron_barrier_ev": 2.776, "hole_barrier_ev": 3.285, "percent_with_a_gap": 80.0}, "partly_crystallised": false, "strongest_bragg_peak_of_the_cations": 0.112, "mean_atom_of_the_channel_faces": {"bonds_to_insulator_anions": 2.0, "bonds_to_insulator_cations": 0.062, "bonds_along_the_face": 0.125, "share_with_under_four_bonds": 0.0}, "largest_force_left_ev_angstrom": 0.086, "quench_ps": 14.7, "structure_from_learned_potential": {"lattice_angstrom": [[11.361, 0.0, 0.0], [0.0, 11.361, 0.0], [0.0, 0.0, 31.201]], "sites_fractional": [["Ge", 0.9607, 0.963, 0.4401], ["Ge", 0.2802, 0.2625, 0.4515], ["Ge", 0.0318, 0.5245, 0.4528], ["Ge", 0.2049, 0.7994, 0.4779], ["Ge", 0.5439, 0.0173, 0.4486], ["Ge", 0.7336, 0.2388, 0.4532], ["Ge", 0.4799, 0.4827, 0.4672], ["Ge", 0.7979, 0.8028, 0.4509], ["Ge", 0.1396, 0.3804, 0.4083], ["Ge", 0.3855, 0.1193, 0.408], ["Ge", 0.1251, 0.8588, 0.4063], ["Ge", 0.3656, 0.6379, 0.4206], ["Ge", 0.6171, 0.3841, 0.4128], ["Ge", 0.8699, 0.1304, 0.4049], ["Ge", 0.6394, 0.8715, 0.4042], ["Ge", 0.8777, 0.629, 0.4112], ["Ge", 0.006, 0.2554, 0.365], ["Ge", 0.2506, 0.9972, 0.3653], ["Ge", 0.9974, 0.7423, 0.3618], ["Ge", 0.2628, 0.51, 0.3653], ["Ge", 0.5032, 0.2535, 0.3642], ["Ge", 0.7514, 0.0042, 0.36], ["Ge", 0.4969, 0.7429, 0.3673], ["Ge", 0.7493, 0.5006, 0.3668], ["Ge", 0.125, 0.125, 0.3186], ["Ge", 0.375, 0.375, 0.3186], ["Ge", 0.125, 0.625, 0.3186], ["Ge", 0.375, 0.875, 0.3186], ["Ge", 0.625, 0.125, 0.3186], ["Ge", 0.875, 0.375, 0.3186], ["Ge", 0.625, 0.625, 0.3186], ["Ge", 0.875, 0.875, 0.3186], ["Ge", 0.0, 0.0, 0.2731], ["Ge", 0.25, 0.25, 0.2731], ["Ge", 0.0, 0.5, 0.2731], ["Ge", 0.25, 0.75, 0.2731], ["Ge", 0.5, 0.0, 0.2731], ["Ge", 0.75, 0.25, 0.2731], ["Ge", 0.5, 0.5, 0.2731], ["Ge", 0.75, 0.75, 0.2731], ["Ge", 0.125, 0.375, 0.2276], ["Ge", 0.375, 0.125, 0.2276], ["Ge", 0.125, 0.875, 0.2276], ["Ge", 0.375, 0.625, 0.2276], ["Ge", 0.625, 0.375, 0.2276], ["Ge", 0.875, 0.125, 0.2276], ["Ge", 0.625, 0.875, 0.2276], ["Ge", 0.875, 0.625, 0.2276], ["Ge", 0.0, 0.25, 0.1821], ["Ge", 0.25, 0.0, 0.1821], ["Ge", 0.0, 0.75, 0.1821], ["Ge", 0.25, 0.5, 0.1821], ["Ge", 0.5, 0.25, 0.1821], ["Ge", 0.75, 0.0, 0.1821], ["Ge", 0.5, 0.75, 0.1821], ["Ge", 0.75, 0.5, 0.1821], ["Ge", 0.125, 0.125, 0.1365], ["Ge", 0.375, 0.375, 0.1365], ["Ge", 0.125, 0.625, 0.1365], ["Ge", 0.375, 0.875, 0.1365], ["Ge", 0.625, 0.125, 0.1365], ["Ge", 0.875, 0.375, 0.1365], ["Ge", 0.625, 0.625, 0.1365], ["Ge", 0.875, 0.875, 0.1365], ["Ge", 0.004, 0.9982, 0.0884], ["Ge", 0.2469, 0.254, 0.0905], ["Ge", 0.9954, 0.5094, 0.0939], ["Ge", 0.2564, 0.7473, 0.0877], ["Ge", 0.4987, 0.9961, 0.09], ["Ge", 0.7541, 0.2427, 0.0921], ["Ge", 0.4972, 0.4978, 0.0905], ["Ge", 0.7524, 0.7551, 0.0903], ["Ge", 0.1111, 0.3838, 0.05], ["Ge", 0.3668, 0.1207, 0.0468], ["Ge", 0.1378, 0.8815, 0.0427], ["Ge", 0.3807, 0.6156, 0.0393], ["Ge", 0.6289, 0.37, 0.0502], ["Ge", 0.8759, 0.1234, 0.0431], ["Ge", 0.6268, 0.8707, 0.0425], ["Ge", 0.886, 0.6376, 0.0461], ["Ge", 0.9674, 0.2864, 0.0039], ["Ge", 0.2682, 0.9944, 0.9931], ["Ge", 0.0205, 0.7535, 0.9967], ["Ge", 0.2158, 0.5107, 0.9992], ["Ge", 0.5224, 0.2217, 0.0087], ["Ge", 0.7376, 0.0149, 0.9956], ["Ge", 0.5565, 0.6966, 0.0003], ["Ge", 0.7654, 0.4918, 0.0113], ["Be", 0.4836, 0.3599, 0.7163], ["O", 0.9189, 0.6476, 0.5353], ["O", 0.8798, 0.7622, 0.7634], ["O", 0.8045, 0.948, 0.7298], ["O", 0.542, 0.5006, 0.5167], ["Be", 0.0535, 0.584, 0.7933], ["Be", 0.1558, 0.6436, 0.9256], ["O", 0.8122, 0.8551, 0.6041], ["O", 0.1982, 0.8194, 0.6766], ["Be", 0.8699, 0.5934, 0.5839], ["O", 0.4431, 0.4457, 0.9217], ["Be", 0.4322, 0.6733, 0.6184], ["O", 0.2885, 0.1894, 0.588], ["O", 0.9717, 0.4431, 0.4967], ["Be", 0.1175, 0.1074, 0.6968], ["Be", 0.0168, 0.7949, 0.8993], ["O", 0.7977, 0.3917, 0.734], ["O", 0.4798, 0.2207, 0.8091], ["Be", 0.0572, 0.0081, 0.7708], ["O", 0.1063, 0.5113, 0.6487], ["Be", 0.6263, 0.672, 0.7605], ["O", 0.4851, 0.9596, 0.61], ["Be", 0.0747, 0.8733, 0.695], ["O", 0.688, 0.426, 0.6089], ["Be", 0.2632, 0.0535, 0.5743], ["O", 0.1248, 0.3745, 0.7248], ["O", 0.0615, 0.9802, 0.8183], ["O", 0.3881, 0.3551, 0.4735], ["Be", 0.1483, 0.3095, 0.936], ["Be", 0.635, 0.364, 0.6487], ["O", 0.6466, 0.1181, 0.4704], ["O", 0.2399, 0.9418, 0.605], ["Be", 0.3074, 0.4814, 0.9105], ["Be", 0.734, 0.967, 0.6207], ["O", 0.6624, 0.5873, 0.9844], ["Be", 0.8902, 0.6602, 0.6733], ["O", 0.5143, 0.3874, 0.6692], ["Be", 0.6704, 0.7789, 0.6873], ["O", 0.1119, 0.6345, 0.4822], ["Be", 0.9453, 0.4404, 0.8218], ["O", 0.0619, 0.2341, 0.9639], ["Be", 0.9096, 0.9241, 0.5788], ["O", 0.327, 0.6009, 0.6493], ["O", 0.8085, 0.6817, 0.8384], ["Be", 0.8002, 0.3729, 0.5909], ["Be", 0.5938, 0.7054, 0.9028], ["Be", 0.0953, 0.1254, 0.9228], ["O", 0.6104, 0.2989, 0.9042], ["Be", 0.0209, 0.4516, 0.6836], ["O", 0.4824, 0.6899, 0.8702], ["Be", 0.5225, 0.3567, 0.8017], ["O", 0.5168, 0.5836, 0.5975], ["O", 0.3796, 0.7624, 0.5846], ["O", 0.2252, 0.2583, 0.8077], ["Be", 0.2157, 0.5145, 0.5465], ["O", 0.9331, 0.554, 0.7], ["O", 0.0397, 0.8943, 0.7433], ["Ti", 0.0903, 0.2767, 0.7706], ["O", 0.2101, 0.0278, 0.9422], ["O", 0.0386, 0.0324, 0.4815], ["Be", 0.1806, 0.9307, 0.6474], ["O", 0.8029, 0.0577, 0.6513], ["Ti", 0.3495, 0.1985, 0.7748], ["Be", 0.0589, 0.6834, 0.5298], ["Be", 0.7569, 0.7343, 0.6162], ["O", 0.5334, 0.6875, 0.7955], ["Ti", 0.5721, 0.8195, 0.8288], ["O", 0.5009, 0.1791, 0.552], ["O", 0.4741, 0.7702, 0.6621], ["O", 0.9272, 0.5399, 0.7842], ["Be", 0.057, 0.582, 0.6127], ["O", 0.2195, 0.4239, 0.9511], ["Be", 0.9679, 0.2849, 0.623], ["O", 0.6762, 0.5817, 0.8972], ["Be", 0.1598, 0.8902, 0.8321], ["O", 0.9049, 0.8699, 0.8769], ["Be", 0.2581, 0.71, 0.7875], ["Be", 0.1304, 0.9079, 0.5685], ["O", 0.658, 0.8295, 0.8849], ["O", 0.3626, 0.2983, 0.7278], ["O", 0.8936, 0.4872, 0.8665], ["O", 0.3305, 0.048, 0.7709], ["Ti", 0.5782, 0.4503, 0.89], ["O", 0.1115, 0.6958, 0.7814], ["O", 0.3215, 0.6919, 0.7407], ["O", 0.9525, 0.8008, 0.6796], ["Ti", 0.3272, 0.7266, 0.6878], ["Be", 0.6613, 0.9528, 0.908], ["O", 0.3346, 0.5673, 0.5437], ["O", 0.4279, 0.3806, 0.5862], ["O", 0.2805, 0.6184, 0.9116], ["O", 0.7382, 0.7713, 0.5008], ["O", 0.9776, 0.8312, 0.9507], ["Ti", 0.1525, 0.2486, 0.5497], ["Be", 0.8039, 0.1188, 0.5694], ["Be", 0.0032, 0.0836, 0.5277], ["O", 0.7214, 0.5758, 0.763], ["O", 0.2632, 0.9544, 0.475], ["O", 0.7961, 0.2823, 0.501], ["Be", 0.9771, 0.5107, 0.5408], ["O", 0.5627, 0.3893, 0.7556], ["Be", 0.7893, 0.6918, 0.5333], ["O", 0.3638, 0.9838, 0.5484], ["O", 0.6432, 0.1376, 0.9807], ["O", 0.6882, 0.0472, 0.5804], ["O", 0.6522, 0.7821, 0.7352], ["O", 0.7384, 0.6433, 0.5784], ["O", 0.0235, 0.8726, 0.596], ["Be", 0.2434, 0.3124, 0.6977], ["O", 0.5124, 0.9513, 0.4982], ["O", 0.1286, 0.6384, 0.9769], ["Be", 0.9065, 0.8587, 0.724], ["O", 0.7175, 0.8706, 0.8107], ["Be", 0.4217, 0.8409, 0.9479], ["O", 0.1579, 0.231, 0.8973], ["O", 0.8983, 0.4575, 0.5769], ["Be", 0.9232, 0.3167, 0.5072], ["Be", 0.7501, 0.8535, 0.7613], ["Ti", 0.4486, 0.1002, 0.8597], ["Be", 0.0166, 0.7797, 0.7689], ["O", 0.0922, 0.5144, 0.833], ["Be", 0.8313, 0.6468, 0.7899], ["Be", 0.5301, 0.8865, 0.6468], ["Be", 0.5882, 0.1759, 0.9308], ["O", 0.9889, 0.0493, 0.9076], ["O", 0.9399, 0.3388, 0.6667], ["Be", 0.3584, 0.7154, 0.8914], ["Be", 0.8659, 0.5102, 0.7393], ["Be", 0.4059, 0.2562, 0.5726], ["O", 0.529, 0.751, 0.9481], ["O", 0.1386, 0.0456, 0.5475], ["Be", 0.3744, 0.9167, 0.5048], ["O", 0.228, 0.1796, 0.4949], ["O", 0.192, 0.3876, 0.5342], ["Be", 0.4422, 0.3058, 0.9187], ["O", 0.8964, 0.034, 0.552], ["O", 0.5719, 0.0588, 0.901], ["O", 0.3835, 0.2301, 0.8831], ["O", 0.657, 0.907, 0.6629], ["Be", 0.4521, 0.6079, 0.8263], ["Be", 0.247, 0.9388, 0.9005], ["O", 0.1237, 0.809, 0.528], ["O", 0.7163, 0.2711, 0.6695], ["Be", 0.0132, 0.9708, 0.8661], ["O", 0.5238, 0.4596, 0.835], ["Be", 0.0101, 0.5565, 0.8708], ["O", 0.3129, 0.0222, 0.8602], ["O", 0.8391, 0.2365, 0.5982], ["O", 0.2025, 0.1932, 0.6772], ["O", 0.3141, 0.6051, 0.8184], ["O", 0.0995, 0.577, 0.5638], ["Be", 0.7786, 0.1842, 0.6411], ["Be", 0.2134, 0.2488, 0.6316], ["Be", 0.9523, 0.8006, 0.6287], ["O", 0.1275, 0.8762, 0.8811], ["Be", 0.3562, 0.6987, 0.5432], ["O", 0.2686, 0.418, 0.869], ["Be", 0.6418, 0.5481, 0.5946], ["O", 0.3414, 0.8403, 0.9102], ["Be", 0.2313, 0.5147, 0.8388], ["Be", 0.9047, 0.9461, 0.9227], ["O", 0.3969, 0.9069, 0.9889], ["Be", 0.7531, 0.9865, 0.6884], ["O", 0.2668, 0.8409, 0.8084], ["Be", 0.7941, 0.5803, 0.8695], ["O", 0.7485, 0.6913, 0.6625], ["O", 0.0054, 0.2247, 0.5253], ["Be", 0.1767, 0.0474, 0.4953], ["O", 0.0451, 0.659, 0.8989], ["Be", 0.2488, 0.2823, 0.8646], ["Be", 0.2375, 0.4996, 0.6497], ["O", 0.4864, 0.9483, 0.8208], ["Be", 0.416, 0.3959, 0.635], ["O", 0.7687, 0.969, 0.9417], ["O", 0.8641, 0.3942, 0.9823], ["Be", 0.8223, 0.3319, 0.692], ["O", 0.4631, 0.2252, 0.9571], ["O", 0.3485, 0.7719, 0.5003], ["O", 0.0882, 0.9972, 0.6724], ["O", 0.0909, 0.267, 0.6058], ["Be", 0.3686, 0.8959, 0.5902], ["Be", 0.7955, 0.8145, 0.8509], ["O", 0.2853, 0.3726, 0.6514], ["Be", 0.3474, 0.9489, 0.8069], ["Ti", 0.5337, 0.0335, 0.5566], ["Be", 0.4542, 0.501, 0.56], ["Be", 0.686, 0.4462, 0.7519], ["O", 0.0742, 0.1262, 0.7457], ["O", 0.9414, 0.6568, 0.6209], ["O", 0.9733, 0.3183, 0.8022]]}, "structure_after_r2scan": {"lattice_angstrom": [[11.361, 0.0, 0.0], [0.0, 11.361, 0.0], [0.0, 0.0, 31.201]], "sites_fractional": [["Ge", 0.9534, 0.964, 0.4417], ["Ge", 0.271, 0.2634, 0.4532], ["Ge", 0.0239, 0.5299, 0.4538], ["Ge", 0.1897, 0.8075, 0.4798], ["Ge", 0.5347, 0.0212, 0.45], ["Ge", 0.728, 0.2379, 0.4525], ["Ge", 0.4781, 0.474, 0.4703], ["Ge", 0.7929, 0.8046, 0.4513], ["Ge", 0.133, 0.3831, 0.411], ["Ge", 0.3774, 0.1216, 0.4099], ["Ge", 0.1211, 0.8631, 0.4067], ["Ge", 0.3813, 0.6218, 0.4162], ["Ge", 0.6133, 0.384, 0.4108], ["Ge", 0.8681, 0.131, 0.4044], ["Ge", 0.6345, 0.8769, 0.4062], ["Ge", 0.8727, 0.6314, 0.412], ["Ge", 0.0044, 0.2565, 0.3648], ["Ge", 0.2494, 0.9975, 0.3652], ["Ge", 0.996, 0.7423, 0.3623], ["Ge", 0.2575, 0.5063, 0.3652], ["Ge", 0.4977, 0.2507, 0.3642], ["Ge", 0.7493, 0.0035, 0.3601], ["Ge", 0.4993, 0.7474, 0.3664], ["Ge", 0.7484, 0.5026, 0.3662], ["Ge", 0.125, 0.125, 0.3186], ["Ge", 0.375, 0.375, 0.3186], ["Ge", 0.125, 0.625, 0.3186], ["Ge", 0.375, 0.875, 0.3186], ["Ge", 0.625, 0.125, 0.3186], ["Ge", 0.875, 0.375, 0.3186], ["Ge", 0.625, 0.625, 0.3186], ["Ge", 0.875, 0.875, 0.3186], ["Ge", 0.0, 0.0, 0.2731], ["Ge", 0.25, 0.25, 0.2731], ["Ge", 0.0, 0.5, 0.2731], ["Ge", 0.25, 0.75, 0.2731], ["Ge", 0.5, 0.0, 0.2731], ["Ge", 0.75, 0.25, 0.2731], ["Ge", 0.5, 0.5, 0.2731], ["Ge", 0.75, 0.75, 0.2731], ["Ge", 0.125, 0.375, 0.2276], ["Ge", 0.375, 0.125, 0.2276], ["Ge", 0.125, 0.875, 0.2276], ["Ge", 0.375, 0.625, 0.2276], ["Ge", 0.625, 0.375, 0.2276], ["Ge", 0.875, 0.125, 0.2276], ["Ge", 0.625, 0.875, 0.2276], ["Ge", 0.875, 0.625, 0.2276], ["Ge", 0.0, 0.25, 0.1821], ["Ge", 0.25, 0.0, 0.1821], ["Ge", 0.0, 0.75, 0.1821], ["Ge", 0.25, 0.5, 0.1821], ["Ge", 0.5, 0.25, 0.1821], ["Ge", 0.75, 0.0, 0.1821], ["Ge", 0.5, 0.75, 0.1821], ["Ge", 0.75, 0.5, 0.1821], ["Ge", 0.125, 0.125, 0.1365], ["Ge", 0.375, 0.375, 0.1365], ["Ge", 0.125, 0.625, 0.1365], ["Ge", 0.375, 0.875, 0.1365], ["Ge", 0.625, 0.125, 0.1365], ["Ge", 0.875, 0.375, 0.1365], ["Ge", 0.625, 0.625, 0.1365], ["Ge", 0.875, 0.875, 0.1365], ["Ge", 0.0028, 0.9987, 0.0895], ["Ge", 0.2463, 0.2539, 0.0914], ["Ge", 0.9957, 0.5089, 0.0945], ["Ge", 0.2551, 0.7473, 0.0883], ["Ge", 0.4971, 0.9955, 0.0903], ["Ge", 0.7523, 0.2425, 0.0927], ["Ge", 0.4957, 0.4981, 0.0912], ["Ge", 0.7511, 0.7555, 0.091], ["Ge", 0.1091, 0.3807, 0.0506], ["Ge", 0.3638, 0.1202, 0.0473], ["Ge", 0.1343, 0.8804, 0.0436], ["Ge", 0.3763, 0.6136, 0.0397], ["Ge", 0.626, 0.3694, 0.0509], ["Ge", 0.8727, 0.1213, 0.0438], ["Ge", 0.6231, 0.8694, 0.0429], ["Ge", 0.8833, 0.6358, 0.047], ["Ge", 0.9622, 0.2855, 0.0054], ["Ge", 0.2655, 0.9918, 0.9944], ["Ge", 0.0169, 0.7504, 0.9988], ["Ge", 0.2105, 0.5079, 0.0], ["Ge", 0.5188, 0.2222, 0.0102], ["Ge", 0.7312, 0.0146, 0.9971], ["Ge", 0.5518, 0.6951, 0.0018], ["Ge", 0.7623, 0.491, 0.0129], ["Be", 0.472, 0.353, 0.7179], ["O", 0.9037, 0.6542, 0.5358], ["O", 0.865, 0.76, 0.7647], ["O", 0.7885, 0.9497, 0.7321], ["O", 0.5316, 0.5026, 0.5201], ["Be", 0.0426, 0.578, 0.7944], ["Be", 0.1449, 0.6373, 0.9268], ["O", 0.7895, 0.8647, 0.6051], ["O", 0.1759, 0.8178, 0.6764], ["Be", 0.8514, 0.6006, 0.5844], ["O", 0.4335, 0.4421, 0.9231], ["Be", 0.4126, 0.6805, 0.6195], ["O", 0.2699, 0.1956, 0.5905], ["O", 0.9618, 0.4505, 0.4979], ["Be", 0.1016, 0.1066, 0.6998], ["Be", 0.0049, 0.7881, 0.902], ["O", 0.7841, 0.3884, 0.7364], ["O", 0.4708, 0.212, 0.8109], ["Be", 0.0449, 0.0012, 0.7731], ["O", 0.0834, 0.521, 0.6495], ["Be", 0.6131, 0.6689, 0.761], ["O", 0.465, 0.9662, 0.6118], ["Be", 0.0553, 0.8743, 0.6957], ["O", 0.6693, 0.4342, 0.6099], ["Be", 0.2447, 0.0601, 0.5766], ["O", 0.1341, 0.3592, 0.7368], ["O", 0.0501, 0.9717, 0.8205], ["O", 0.377, 0.3573, 0.4762], ["Be", 0.1415, 0.305, 0.9374], ["Be", 0.6145, 0.3715, 0.6495], ["O", 0.6342, 0.1256, 0.4713], ["O", 0.2205, 0.9477, 0.6066], ["Be", 0.298, 0.4759, 0.9111], ["Be", 0.7126, 0.9759, 0.6233], ["O", 0.6582, 0.587, 0.9865], ["Be", 0.8628, 0.6715, 0.6737], ["O", 0.4957, 0.3938, 0.6714], ["Be", 0.6489, 0.7854, 0.6887], ["O", 0.1006, 0.6435, 0.4829], ["Be", 0.9286, 0.4351, 0.8226], ["O", 0.055, 0.2305, 0.9656], ["Be", 0.8876, 0.9322, 0.5795], ["O", 0.3065, 0.6029, 0.6506], ["O", 0.7941, 0.6789, 0.8397], ["Be", 0.7812, 0.3805, 0.5918], ["Be", 0.5833, 0.7006, 0.9043], ["Be", 0.0862, 0.1219, 0.9244], ["O", 0.5981, 0.2959, 0.9064], ["Be", 0.9772, 0.471, 0.6757], ["O", 0.4716, 0.6828, 0.8717], ["Be", 0.5116, 0.3481, 0.8033], ["O", 0.4992, 0.5929, 0.5987], ["O", 0.3597, 0.7684, 0.5853], ["O", 0.2204, 0.2419, 0.8127], ["Be", 0.2006, 0.5222, 0.5484], ["O", 0.9005, 0.5618, 0.6994], ["O", 0.0243, 0.8905, 0.7445], ["Ti", 0.0817, 0.2652, 0.7781], ["O", 0.2025, 0.0226, 0.944], ["O", 0.023, 0.0395, 0.4834], ["Be", 0.1615, 0.9332, 0.6489], ["O", 0.7834, 0.0646, 0.654], ["Ti", 0.3402, 0.1868, 0.7765], ["Be", 0.0436, 0.6913, 0.5308], ["Be", 0.7339, 0.7438, 0.6157], ["O", 0.5229, 0.6822, 0.7969], ["Ti", 0.563, 0.8132, 0.8305], ["O", 0.4807, 0.1882, 0.5543], ["O", 0.4521, 0.7771, 0.6629], ["O", 0.9151, 0.5367, 0.785], ["Be", 0.0417, 0.5969, 0.6132], ["O", 0.2111, 0.4205, 0.9521], ["Be", 0.9472, 0.2876, 0.6236], ["O", 0.666, 0.5784, 0.8989], ["Be", 0.1471, 0.8803, 0.8344], ["O", 0.8939, 0.8646, 0.8794], ["Be", 0.2455, 0.706, 0.7892], ["Be", 0.1105, 0.9155, 0.57], ["O", 0.6469, 0.8252, 0.887], ["O", 0.358, 0.2815, 0.7285], ["O", 0.8802, 0.4837, 0.8674], ["O", 0.3244, 0.0359, 0.7724], ["Ti", 0.5681, 0.4478, 0.8912], ["O", 0.0976, 0.6924, 0.7831], ["O", 0.3068, 0.6967, 0.7419], ["O", 0.9297, 0.8064, 0.6804], ["Ti", 0.3073, 0.7295, 0.6889], ["Be", 0.6518, 0.949, 0.9097], ["O", 0.3203, 0.5735, 0.544], ["O", 0.4064, 0.3886, 0.5897], ["O", 0.2684, 0.6131, 0.9115], ["O", 0.7262, 0.7795, 0.5006], ["O", 0.9685, 0.8263, 0.9532], ["Ti", 0.1357, 0.2557, 0.552], ["Be", 0.7838, 0.126, 0.5705], ["Be", 0.9848, 0.0912, 0.5292], ["O", 0.709, 0.5731, 0.7636], ["O", 0.2463, 0.9628, 0.4772], ["O", 0.7834, 0.2937, 0.4996], ["Be", 0.9612, 0.518, 0.5418], ["O", 0.5504, 0.3829, 0.7575], ["Be", 0.7745, 0.6989, 0.5334], ["O", 0.3454, 0.9909, 0.5501], ["O", 0.6384, 0.1381, 0.9823], ["O", 0.668, 0.0571, 0.5832], ["O", 0.6366, 0.7816, 0.7369], ["O", 0.7206, 0.6511, 0.5781], ["O", 0.0018, 0.8811, 0.5968], ["Be", 0.232, 0.3058, 0.7029], ["O", 0.4969, 0.961, 0.5002], ["O", 0.1241, 0.6361, 0.9785], ["Be", 0.8898, 0.8604, 0.7262], ["O", 0.7069, 0.8699, 0.8128], ["Be", 0.414, 0.8352, 0.9494], ["O", 0.1504, 0.2259, 0.899], ["O", 0.8798, 0.4644, 0.5773], ["Be", 0.9104, 0.3253, 0.5077], ["Be", 0.7344, 0.8535, 0.763], ["Ti", 0.4382, 0.0946, 0.8619], ["Be", 0.0022, 0.7747, 0.7696], ["O", 0.0823, 0.5118, 0.8347], ["Be", 0.8196, 0.6453, 0.7914], ["Be", 0.5084, 0.8952, 0.6494], ["Be", 0.5797, 0.1713, 0.9328], ["O", 0.9804, 0.0444, 0.9097], ["O", 0.9174, 0.3481, 0.6663], ["Be", 0.3476, 0.7106, 0.8924], ["Be", 0.8446, 0.512, 0.7408], ["Be", 0.386, 0.2638, 0.5758], ["O", 0.5191, 0.744, 0.9493], ["O", 0.1202, 0.0534, 0.5495], ["Be", 0.3592, 0.9254, 0.5062], ["O", 0.2124, 0.187, 0.4972], ["O", 0.1761, 0.3951, 0.5371], ["Be", 0.4403, 0.3017, 0.9199], ["O", 0.8758, 0.0421, 0.5526], ["O", 0.563, 0.0551, 0.9035], ["O", 0.3764, 0.2245, 0.8856], ["O", 0.6353, 0.9154, 0.666], ["Be", 0.4407, 0.6035, 0.8271], ["Be", 0.2369, 0.9323, 0.9027], ["O", 0.107, 0.8171, 0.5295], ["O", 0.695, 0.2774, 0.6702], ["Be", 0.0035, 0.9642, 0.8683], ["O", 0.5143, 0.4524, 0.8363], ["Be", 0.9987, 0.5499, 0.8722], ["O", 0.3022, 0.0171, 0.8621], ["O", 0.819, 0.2428, 0.5993], ["O", 0.1838, 0.193, 0.6793], ["O", 0.3039, 0.5987, 0.8185], ["O", 0.0847, 0.5867, 0.565], ["Be", 0.7555, 0.1892, 0.6419], ["Be", 0.1925, 0.2537, 0.635], ["Be", 0.931, 0.8092, 0.6296], ["O", 0.1168, 0.8684, 0.8837], ["Be", 0.3418, 0.7052, 0.5434], ["O", 0.2603, 0.4122, 0.8697], ["Be", 0.6239, 0.556, 0.5949], ["O", 0.3318, 0.8344, 0.9123], ["Be", 0.2213, 0.5093, 0.8397], ["Be", 0.8943, 0.9429, 0.9244], ["O", 0.3927, 0.9035, 0.99], ["Be", 0.7356, 0.9917, 0.6912], ["O", 0.2563, 0.8336, 0.8122], ["Be", 0.7827, 0.5777, 0.8709], ["O", 0.724, 0.7005, 0.6617], ["O", 0.9891, 0.2319, 0.5268], ["Be", 0.1606, 0.0553, 0.4976], ["O", 0.0307, 0.6513, 0.9018], ["Be", 0.2423, 0.2755, 0.8661], ["Be", 0.2147, 0.5026, 0.6535], ["O", 0.4756, 0.9406, 0.8244], ["Be", 0.3935, 0.4031, 0.6388], ["O", 0.7599, 0.9662, 0.9433], ["O", 0.8598, 0.3926, 0.9836], ["Be", 0.8019, 0.3339, 0.6934], ["O", 0.4546, 0.2221, 0.9595], ["O", 0.3342, 0.7788, 0.5006], ["O", 0.0698, 0.9988, 0.6742], ["O", 0.0715, 0.2715, 0.608], ["Be", 0.3494, 0.9018, 0.5917], ["Be", 0.7848, 0.8115, 0.8525], ["O", 0.264, 0.3764, 0.656], ["Be", 0.3363, 0.9421, 0.8106], ["Ti", 0.5135, 0.0421, 0.5589], ["Be", 0.4357, 0.5073, 0.563], ["Be", 0.6717, 0.4419, 0.754], ["O", 0.0651, 0.1193, 0.7492], ["O", 0.9221, 0.6653, 0.6212], ["O", 0.9589, 0.3115, 0.8073]]}, "definitions": "The barrier for holes is the channel's valence edge less the insulator's, and that for electrons is the insulator's conduction edge less the channel's. By our own rule, the glass's valence edge passes over one filled level for every 20 anions, which in oxides usually puts it 0.2 to 0.7 eV under the highest, and with nitrogen can put it further. Its conduction edge passes over up to as many empty levels that are spread over fewer than ten atoms.", "run_times": ["r²SCAN and HSE06 on the channel's crystal in our DFT code (8 atoms): 44 s on 16 vCPUs (Intel Xeon).", "melt, quench and vibrations of the glass with PET-MAD, 6 runs (143 atoms): 4,485 to 5,767 s each on 4 vCPUs (AMD EPYC).", "r²SCAN relaxation of the glass in our DFT code, 6 runs (143 atoms): 129 to 551 s each on 16 vCPUs (AMD EPYC, Intel Xeon).", "levels of the glass in our DFT code, once with HSE06 and twice with dielectric-dependent PBE0, 6 runs (143 atoms): 207 to 788 s each on 16 vCPUs (AMD EPYC, Intel Xeon).", "melt and quench of the insulator on the channel with PET-MAD, 10 runs (278 atoms): 787 to 2,711 s each on 16 vCPUs (AMD EPYC, Intel Xeon).", "r²SCAN relaxation of the stack in our DFT code, 10 runs (278 atoms): 157 to 443 s each on 16 vCPUs (AMD EPYC, Intel Xeon)."]}